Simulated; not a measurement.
{"formula": "La2IrPdC", "space_group": "P4/mmm", "property": "relaxed structure and formation energy", "method": {"name": "r²SCAN", "program": "dft", "known_error": "On alloys and other crystals with few anions or none in our tests, it missed measured formation enthalpies by 0.05 eV per atom and volumes by 1.5% on average. Its competing phases and elements may have used any of our builds. Put on one zero, their energies agreed within 0.13 meV per atom in nine of ten, but about one magnetic run in fifty ended in another state."}, "notes": ["A learned potential took the relaxation's first steps, and DFT finished it. No distortion of lower symmetry was looked for, except any that an order of spins or orbitals brings, so the crystal may be unstable against one.", "The values with spin–orbit coupling rest on a further run, with no atom moved. All the others leave it out.", "The hull is built from a list of measured and predicted phases of these elements, in the same method. Most of those were relaxed by a learned potential and then loosely by DFT, which in a few left the potential's cell as it was.", "In our tests the cohesive energies of 22 transition metals missed by 0.4 eV per atom on average, and a compound carries its elements' errors in proportion.", "The states at the Fermi level are averaged over about 0.1 eV.", "Our list of phases has no other structure of this formula, so none was compared."], "values": {"formation_energy_eV_per_atom": -0.66, "energy_above_hull_meV_per_atom": 31, "cohesive_energy_eV_per_atom": 6.0, "band_gap_eV": 0.0, "states_at_fermi_level_per_eV_per_atom": 0.39, "unenhanced_sommerfeld_coefficient_mJ_per_K2_per_mol_of_atoms": 0.93, "density_g_per_cm3": 8.95, "volume_Å3_per_atom": 21.83, "magnetic_order": "none", "formation_energy_with_spin_orbit_eV_per_atom": -0.661, "band_gap_with_spin_orbit_eV": 0.0, "states_at_fermi_level_with_spin_orbit_per_eV_per_atom": 0.4, "dimensions_of_bonding": 3, "is_polar": false, "nearest_neighbours_Å": {"Ir–C": 1.92, "La–C": 2.67, "La–Pd": 3.29}, "neighbours": {"La": "2 C at 2.67 Å (180° apart), 4 Ir at 3.29 Å, 4 Pd at 3.29 Å and 6 La (4 at 3.77 and 2 at 3.83 Å)", "Ir": "2 C at 1.92 Å (180° apart) and 8 La at 3.29 Å", "Pd": "8 La at 3.29 Å", "C": "2 Ir at 1.92 Å (180° apart) and 4 La at 2.67 Å [CIr₂La₄ octahedron]"}, "shortest_distances_of_other_pairs_Å": {"Ir–Pd": 3.77, "Ir–Ir": 3.83, "Pd–Pd": 3.83}, "lowest_mixture_of_other_formulas": [{"formula": "La2IrPd", "space_group": "P2_1/m", "share_of_atoms": 0.492, "formation_energy_eV_per_atom": -0.851, "structure_is_from": "OQMD"}, {"formula": "LaIrC", "space_group": "P4_2/mmc", "share_of_atoms": 0.231, "formation_energy_eV_per_atom": -0.562, "structure_is_from": "our own calculations"}, {"formula": "LaC4", "space_group": "C2/m", "share_of_atoms": 0.154, "formation_energy_eV_per_atom": -0.221, "structure_is_from": "our own calculations"}, {"formula": "La3Pd5", "space_group": "Fdd2", "share_of_atoms": 0.123, "formation_energy_eV_per_atom": -0.879, "structure_is_by_analogy": true}], "energy_above_that_mixture_meV_per_atom": 31}, "structure": {"cell": {"a": 5.336, "c": 3.834}, "sites": [["La", "2e", 0, 0.5, 0.5], ["Ir", "1a", 0, 0, 0], ["Pd", "1c", 0.5, 0.5, 0], ["C", "1b", 0, 0, 0.5]], "relaxed_in": "r²SCAN", "before_relaxation": {"source": "a calculated one from the Alexandria database", "space_group": "P4/mmm", "cell": {"a": 5.336, "c": 3.862}, "sites": [["La", "2e", 0, 0.5, 0.5], ["Ir", "1a", 0, 0, 0], ["Pd", "1c", 0.5, 0.5, 0], ["C", "1b", 0, 0, 0.5]]}}, "notes_on_the_results": {"notes": ["The formation energy is relative to double hcp La, fcc Ir, fcc Pd (ferromagnetic in r²SCAN, unlike the real metal; the moments lower that metal by about 10 meV per Pd atom) and graphite.", "No lower state came from starting with parallel spins."]}, "run_times": {"relaxation_and_ground_state": ["The learned potential PET-MAD, first guess at the structure, which DFT may not use (5 atoms): 11 s on 4 vCPUs (Intel Xeon).", "r²SCAN single point, 5 runs (5 atoms): from 6 s (300 k-points, light settings) to 11 s (784 k-points) on 4 vCPUs (AMD EPYC), summing to 42 s.", "r²SCAN relaxation, 2 runs (5 atoms, 4 steps): 14 s (350 k-points) and 17 s (784 k-points) on 4 vCPUs (AMD EPYC).", "r²SCAN single point with band energies (5 atoms, 432 k-points, bands at 184 k-points): 15 s on 4 vCPUs (AMD EPYC).", "r²SCAN single point with density of states (5 atoms, 250 k-points, 2,000-point k-mesh for the density of states): 13 s on 4 vCPUs (AMD EPYC).", "r²SCAN+SOC single point with density of states (5 atoms, 250 k-points, 2,000-point k-mesh for the density of states): 16 s on 16 vCPUs (AMD EPYC).", "Together these used 12 vCPU-minutes."]}}